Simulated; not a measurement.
{"formula": "Ba2MgPd4Sn3", "space_group": "P-4m2", "property": "plasma frequency and Fermi velocity", "method": {"name": "r²SCAN", "program": "The DFT code and BoltzTraP2 26.3.1", "known_error": "In our tests on 28 metals, its plasma frequencies missed the measured ones by 13% in the median and were mostly too high, most of all in the magnets Fe and FeSn, at 1.7 and 2.6 times the measured."}, "notes": ["BoltzTraP2 interpolated the bands from 228 irreducible k-points. The sums over the Fermi surface are at 300 K, without spin–orbit coupling. The plasma frequency is Drude's, unscreened. All electrons are taken to have one mean free path λ, which isn't calculated. Correlations that make electrons heavier are left out."], "values": {"plasma_frequency_eV": 3.8, "rms_fermi_velocity_1e5_m_per_s": 4.75, "resistivity_times_mean_free_path_1e-16_ohm_m2": 17.4, "lowest_plasma_frequency_eV": 2.94, "highest_plasma_frequency_eV": 4.16, "resistivity_times_mean_free_path_along_best_axis_1e-16_ohm_m2": 14.4, "resistivity_times_mean_free_path_along_worst_axis_1e-16_ohm_m2": 30.2}, "structure": {"cell": {"a": 4.731, "c": 10.847}, "sites": [["Ba", "2g", 0, 0.5, 0.2553], ["Mg", "1a", 0, 0, 0], ["Pd", "1c", 0.5, 0.5, 0.5], ["Pd", "1d", 0, 0, 0.5], ["Pd", "2g", 0, 0.5, 0.8724], ["Sn", "1b", 0.5, 0.5, 0], ["Sn", "2g", 0, 0.5, 0.6192]], "relaxed_in": "r²SCAN", "starting_structure": "a calculated one from the Alexandria database"}, "ground_state": {"method": "r²SCAN", "program": "dft", "energy_above_hull_meV_per_atom": 41, "magnetic_order": "none"}, "notes_on_the_results": {"notes": ["The plasma frequency is 4.16 eV in the ab plane and 2.94 along c, with a root mean square of 3.80. On their own k-mesh, these sums have 0.59 states per eV and atom at the Fermi level.", "The resistivity times λ is 14.4 × 10⁻¹⁶ Ω m² in the ab plane and 30.2 along c, with a harmonic mean of 17.4."]}, "run_times": {"this_property": ["r²SCAN single point with band energies (10 atoms, 196 k-points, bands at 40 k-points): 34 s on 4 vCPUs (AMD EPYC).", "r²SCAN single point with band energies, 4 runs (10 atoms, 196 k-points): from 14 s (bands at 93 k-points) to 42 s (bands at 320 k-points) on 16 vCPUs (AMD EPYC), summing to 2.0 min.", "BoltzTraP2, band interpolation and Boltzmann transport, 3 runs (10 atoms, 7 bands): from 5 s (40 irreducible k-points) to 5 s (228 irreducible k-points) on 4 vCPUs (AMD EPYC), summing to 15 s.", "Together these used 35 vCPU-minutes."]}}